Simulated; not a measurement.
{"formula": "MgPtAl5", "space_group": "P4/mmm", "property": "Bader charges", "method": {"name": "r²SCAN, with Bader's analysis of the density", "program": "our DFT code", "known_error": "In our tests on over 100 crystals, our DFT code's and VASP's mean charges of an element differed by 0.01 e in the median, and by about 0.3 e at most, in perchlorates, where our DFT code's match a calculation with all the electrons."}, "notes": ["Sites are numbered by element in the order of the structure's list, and are given only where an element's atoms differ by 0.05 e or more.", "A Bader charge is not an oxidation state: in a salt it's usually smaller, and in an alloy it also counts how the atoms share the space.", "Our own script averages the atoms' charges, and gives any maximum of the density on a bond between two like atoms of a non-metal or metalloid to those atoms.", "Electrons between the atoms, as in an electride, count as an atom's unless the density has a maximum there.", "The values leave out spin–orbit coupling."], "structure": {"cell": {"a": 4.218, "c": 6.787}, "sites": [["Mg", "1a", 0, 0, 0], ["Pt", "1b", 0, 0, 0.5], ["Al", "1c", 0.5, 0.5, 0], ["Al", "4i", 0, 0.5, 0.2902]], "relaxed_in": "r²SCAN", "starting_structure": "a calculated one from the Alexandria database"}, "values": {"mean_charges_e": {"Mg": 1.57, "Pt": -4.51, "Al": 0.59}, "charges_of_unlike_sites_e": {"Al1": -0.67, "Al2": 0.9}, "mean_basin_volumes_Å3": {"Mg": 5.9, "Pt": 39.2, "Al": 15.1}}, "ground_state": {"method": "r²SCAN", "program": "our DFT code", "energy_above_hull_meV_per_atom": 68, "magnetic_order": "none"}, "run_times": {"this_property": ["Our DFT code, r²SCAN single point with Bader charges (7 atoms, 720 k-points): 14 s on 4 vCPUs (AMD EPYC)."]}}